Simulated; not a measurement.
{"formula": "CoPO4", "space_group": "Pnma", "property": "altermagnetism and spin splitting", "method": {"name": "r²SCAN+U (U = 2.3 eV on Co)", "program": "dft", "known_error": "Its classing of a given order agreed with a second analysis for all 137 antiferromagnets in our tests, and r²SCAN overstated the largest splitting by 40% in the one metal that we set against photoemission (Yang et al., arXiv:2405.12575)."}, "notes": ["These values belong to the calculated collinear order, which may well not be the real one, and another order would have others.", "In the calculated order, spins are opposed in all of the Co–Co pairs at 3.79 Å and in none at 4.80 Å. The real crystal's pattern can be another.", "A mean splitting is over a k-mesh with points where symmetry allows no splitting, which in our tests made it typically 5% too low, and can hide most of a small one.", "The remaining notes are on the crystal's structure and ground state.", "In our tests on oxides, the gap in r²SCAN with a U missed measured ones by 0.5 eV on average, and was about as often too wide as too narrow.", "r²SCAN+U can choose the wrong magnetic order, or give one to a crystal that really has none."], "structure": {"cell": {"a": 9.592, "b": 5.819, "c": 4.8}, "sites": [["Co", "4c", 0.2312, 0.25, 0.0508], ["P", "4c", 0.4079, 0.25, 0.6133], ["O", "4c", 0.066, 0.25, 0.8465], ["O", "4c", 0.3781, 0.25, 0.301], ["O", "8d", 0.161, 0.5434, 0.2651]], "relaxed_in": "r²SCAN+U (U = 2.3 eV on Co)", "starting_structure": "a calculated one from the Materials Project"}, "values": {"is_altermagnet": true, "largest_spin_moment_within_a_sphere_μB": 2.98, "wave_type": "d", "mean_splitting_in_the_top_1_eV_of_filled_states_eV": 0.019, "mean_splitting_in_the_bottom_1_eV_of_empty_states_eV": 0.006, "largest_splitting_in_those_filled_states_eV": 0.104, "is_clearly_below_other_sorts_of_order": false, "best_other_order_less_best_altermagnet_meV_per_magnetic_atom": null}, "measured": ["Measured: ordered moment 3.1 μB (for Co, neutron powder diffraction)."], "ground_state": {"method": "r²SCAN+U", "program": "dft", "energy_above_hull_meV_per_atom": 53, "magnetic_order": "antiferromagnetic", "kind_of_order_is_decided_in_this_method": false}, "notes_on_the_results": {"notes": ["It is an altermagnet, of d-wave type. No translation or inversion takes one spin's atoms to the other's, but a twofold screw rotation does. So the two spins' bands are split, with a sign that changes across two surfaces through Γ. Of the orders that were searched, the best that isn't an altermagnet came out no higher than it. That compares the best order of each sort on the structure and k-points of the search's rougher runs, and so leaves out what each gains by relaxing. Some planes of its magnetic atoms lie 4.4 Å apart, and with the spins reversed in every other period across those it would be no altermagnet. With no atom moved, that order lies 1.6 meV per Co higher.", "The splittings leave out spin–orbit coupling, and are between each band and the same band of the other spin at its k-point. The largest splitting found in the top 1 eV of the filled states is 0.10 eV, between −0.90 and −0.79 eV from the valence top, at a point near k = (0.33, 0.2, 0.33). Bands are paired in order of energy, which understates a splitting where they cross. Here k is in the reciprocal axes of the conventional cell.", "The remaining notes are on the crystal's structure and ground state.", "Another structure of this formula, one from the Materials Project in space group Cmcm, lies 38 meV per atom below the crystal."]}, "run_times": {"this_property": ["r²SCAN+U single point (24 atoms, 36 k-points, spin-polarised): 22 s on 4 vCPUs (AMD EPYC).", "r²SCAN+U single point (48 atoms, 18 k-points, spin-polarised): 18 s on 16 vCPUs (AMD EPYC).", "Together these used 6.3 vCPU-minutes."]}}